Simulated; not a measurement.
{"formula": "AlTi4N3", "space_group": "P6_3/mmc", "property": "relaxed structure and ground state", "method": {"name": "LDA", "program": "dft", "in_general": "The crystal is relaxed with density functional theory in a plane-wave PAW code, using LDA, the local density approximation, with spin. DFT starts from a learned potential's guess (PET-MAD or PET-OMat) where that lies near the starting structure, and from the starting structure too where the guess goes far. A few collinear magnetic orders are tried wherever a moment survives, and the relaxation keeps the starting symmetry unless such an order lowers it. All this is at 0 K, for perfectly ordered crystals, without zero-point energy, spin–orbit coupling, a Hubbard U or long-range dispersion forces.", "caveats": ["Its PAW files were made for PBE, and in tests two programs' LDA formation energies typically differed by 0.01 eV per atom, and by 0.02 in oxides."]}, "values": {"volume_Å3_per_atom": 10.79, "density_g_per_cm3": 5.01, "formation_energy_eV_per_atom": -1.801, "band_gap_eV": 0.0, "magnetic_order": "none"}, "structure": {"cell": {"a": 2.939, "c": 23.063}, "sites": [["Al", "2c", "1/3", "2/3", 0.25], ["Ti", "4e", 0, 0, 0.1541], ["Ti", "4f", "1/3", "2/3", 0.0538], ["N", "2a", 0, 0, 0], ["N", "4f", "1/3", "2/3", 0.6056]], "relaxed_in": "LDA", "starting_structure": "a measured one from the Crystallography Open Database", "before_relaxation": {"space_group": "P6_3/mmc", "cell": {"a": 2.991, "c": 23.396}, "sites": [["Al", "2c", "1/3", "2/3", 0.25], ["Ti", "4e", 0, 0, 0.1547], ["Ti", "4f", "1/3", "2/3", 0.0542], ["N", "2a", 0, 0, 0], ["N", "4f", "1/3", "2/3", 0.605]]}}, "measured": ["Measured at an unlisted temperature: a = 2.991 Å and c = 23.396 Å (Rawn et al., Materials Research Bulletin 35, 1785, 2000; COD 1526338). The relaxed volume is 4.8% smaller. In the measured cell, the relaxed fractional coordinates put every atom within 0.02 Å of its measured place."], "notes_on_the_results": {"notes": ["Relaxed AlTi₄N₃: space group P6_3/mmc, 16 atoms in the primitive cell, 10.79 Å³ per atom, 5.01 g/cm³", "Neighbours: Al has 6 Ti at 2.79 Å and 6 Al at 2.94 Å [anticuboctahedron]. Ti1 has 3 N at 2.03 Å, 3 Al at 2.79 Å and 9 Ti (3 at 2.87 and 6 at 2.94 Å). Ti2 has 6 N (3 at 2.08 and 3 at 2.10 Å) and 12 Ti (3 at 2.87, 6 at 2.94 and 3 at 3.01 Å) [TiN₆ octahedron]. N1 has 6 Ti at 2.10 Å. N2 has 6 Ti (3 at 2.03 and 3 at 2.08 Å).", "Formation energy: −1.801 eV per atom, from fcc Al (space group Fm-3m), ω-Ti (space group P6/mmm; LDA puts this form 24 meV per atom lower than hcp Ti) and N₂ molecules.", "Magnetism: no moments. No lower state came from starting with parallel spins.", "Band gap (LDA): none, as the valence and conduction bands overlap, by at least 0.36 eV. The density of states at the Fermi level, averaged over about 0.1 eV, is 0.15 per eV per atom."]}, "run_times": {"this_calculation": ["LDA single point, 5 runs (16 atoms): from 4 s (288 k-points, light settings) to 15 s (288 k-points, spin-polarised, light settings) on 4 vCPUs (AMD EPYC), summing to 45 s.", "LDA relaxation (16 atoms, 338 k-points, 7 steps): 18 s on 16 vCPUs (AMD EPYC).", "LDA single point with band energies, 2 runs (16 atoms, 338 k-points): 4 s (bands at 122 k-points) and 16 s (bands at 387 k-points) on 16 vCPUs (AMD EPYC).", "LDA single point with band energies, 2 runs (16 atoms, 338 k-points): 7 s (bands at 23 k-points) and 8 s (bands at 24 k-points) on 4 vCPUs (AMD EPYC).", "Together these used 14 vCPU-minutes."]}}